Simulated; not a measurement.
{"property": "adsorption energy", "adsorbate": "SiH3Cl", "adsorbate_name": "chlorosilane", "adsorbate_formula": "H3ClSi", "surface": "bare CoSi₂(111), ending in a Si–Co–Si trilayer", "series": ["Adsorption of the chlorosilanes on bare CoSi₂(111), ending in a Si–Co–Si trilayer, changing the number of Cl", "Adsorption of SiH3Cl on bare silicides and aluminides, changing the compound"], "definition": "The energy of the slab with one adsorbate, less those of the relaxed clean slab and the free adsorbate, so that a negative one means binding. It has no zero-point, thermal or spin–orbit term.", "method": "Plane-wave PAW DFT, with a dipole correction and Gaussian smearing of 0.2 eV, extrapolated to none. r²SCAN+rVV10 relaxed the slabs at a cutoff of 570 eV with a shifted 3×3 mesh. rev-vdW-DF2 and vdW-DF2 each relaxed the lowest structure and its references again, with no search of its own (so a looser form may be lower in it) and with the slab scaled to its own lattice, at 510 eV (570 for vdW-DF2). The free adsorbate is in a box, at Γ with 0.01 eV of smearing. The DFT code's cutoffs are the middle of a smooth edge, and its single points have its search for lower electronic states. The slab's runs have no spin.", "slab": "The slab was cut from the bulk crystal, with 3 Si–Co–Si trilayers. The lowest is held at the bulk's places. Its cell has 54 Si and 27 Co, and one adsorbate on one side, which is 0.91 per nm².", "search": "The learned potential PET-MAD with D3 and another learned potential proposed poses from 208 starts and 48 further moves. DFT took a few steps in 13 trials, and went on to relax 4. The search was for the whole molecule, and didn't look for its reactions, whose products may lie much lower. Starts were put in contact, so a barrier may lie between the gas and a structure here.", "known_errors": "This sort of face wasn't checked against measurements. On others r²SCAN+rVV10 mostly bound small adsorbates too strongly, with mean errors of 23% for atoms, radicals and CO on bare metals, 31% for other molecules there and 41% on bare conducting compounds. Against the RPA on its own structures, on Cu, Ru, Mo and TiN, r²SCAN+rVV10 bound molecules more strongly by 0.42 eV on average (44%, in 38 cases), and atoms and radicals by 0.45 eV (12%, in 17). rev-vdW-DF2 did so by 21% and 13%. In 70 random cases, two searches that were at least as thorough as this one differed by over 0.05 eV in five (by up to 1.2 eV, or about 50%), and in a sixth only one of them found a minimum with the molecule whole. So a lower structure is missed in a few per cent or more. In 25 cases, 1.3 to 2 times the area moved the energy by 0.02 eV on average (1%), and 0.19 at most. On ten metallic faces two more held layers moved CO's and O's energies by 0.06 eV on average (2%), and by 0.13 at most.", "adsorption_energy_eV": {"r²SCAN+rVV10": -0.29, "rev-vdW-DF2": -0.28, "vdW-DF2": -0.27}, "agreement": "The 3 functionals agree on the sign. They span 0.02 eV, or 7% of r²SCAN+rVV10's value.", "lower_product_from_another_start": {"about": "So in r²SCAN+rVV10 the whole adsorbate is at best metastable. The barrier to this wasn't calculated and may be high, and other products may lie lower.", "binding": "It is split into SiH3 (bonded to the surface's Co and Si) and Cl (bonded to the surface's Co and Si). Within the adsorbate 1 Si–Cl bond opened.", "energy_from_the_same_zero_eV": {"r²SCAN+rVV10": -1.51, "rev-vdW-DF2": -1.13, "vdW-DF2": -0.03}}, "in_r²SCAN+rVV10": {"geometry": {"about": "A bond here is a distance within 0.4 Å of the sum of two covalent radii, or 0.3 Å with H.", "binding": "No atom of it is within bonding distance of the surface, and it has no ordinary hydrogen bond.", "pair_that_comes_nearest_to_a_bond_ang": {"adsorbate Cl to surface Si": 3.74}, "height_of_its_lowest_Cl_over_the_outermost_Si_ang": 3.23, "its_most_changed_bonds_free_and_adsorbed_ang": {"Si–Cl": [[2.053, 2.059]], "Si–H": [[1.477, 1.479], [1.477, 1.479], [1.477, 1.478]]}, "largest_move_in_the_slab_but_for_H_ang": {"Co": 0.03}, "shortest_distance_to_its_periodic_images_ang": 8.39}, "parts_of_the_energy_eV": {"straining_the_slab": 0.0, "straining_the_adsorbate": 0.0, "joining_the_two_in_those_shapes": -0.29}, "rVV10's_term_within_the_whole_eV": -0.2, "bader_charges_e": {"net_on_the_adsorbate's_atoms": -0.03}, "dipole_of_the_free_adsorbate_debye": 1.23, "work_function_clean_and_covered_eV": [5.33, 5.21], "vibrations": {"about": "Harmonic and unscaled. The slab is fixed. Modes against the surface are rough, and those under 100 cm⁻¹ aren't listed.", "free_per_cm": [2257, 2256, 2244, 952, 952, 946, 660, 660, 545], "adsorbed_per_cm": [2249, 2242, 2229, 947, 933, 929, 654, 650, 533, 157], "change_of_zero_point_energy_on_adsorption_eV": 0.01}, "other_relaxed_structures": [{"binding": "No atom of it is within bonding distance of the surface, and it has no ordinary hydrogen bond.", "energy_from_the_same_zero_eV": -0.25}], "structure": {"about": "In Å, from the slab's nearest atom, with z along the outward normal.", "cell_ang": [[11.259, 0.0, 0.0], [-5.629, 9.75, 0.0], [0.0, 0.0, 25.0]], "adsorbate": ["Si -1.69 0.85 3.54", "H -0.60 1.66 2.95", "H -1.50 0.70 5.00", "H -1.78 -0.47 2.88", "Cl -3.47 1.85 3.24"], "nearest_atoms_of_the_slab": ["Si 0.00 0.00 0.00", "Si -3.75 0.00 0.00", "Si -1.88 3.25 0.00", "Co -1.87 1.08 -0.67", "Si -1.88 -3.25 0.02", "Si -5.63 3.25 0.01", "Si 1.88 3.25 0.02", "Co 0.00 -2.17 -0.64", "Si -1.87 -1.09 -1.44", "Co -3.75 -2.17 -0.63"]}}, "as_the_other_functionals_relaxed_it": {"rev-vdW-DF2": {"lattice_longer_by_percent": 0.8, "distance_from_its_Cl_to_Si_ang": 3.77}, "vdW-DF2": {"lattice_longer_by_percent": 3.1, "distance_from_its_Cl_to_Si_ang": 3.92}}, "orbital_levels_from_the_vacuum_eV": {"about": "An empty level within 1.2 eV of the vacuum is left out.", "r²SCAN+rVV10": {"free_adsorbate": {"highest_filled": -8.0}}}, "runs_below": "They are those on the slab with its adsorbate, and any that ran out of memory. The references' had like inputs, and are left out with their warnings. The first steps were stopped after six on purpose, which the DFT code can call a failure.", "run_times": ["relaxations with a learned potential, and not DFT (86 atoms): 20 s on one shared H100.", "search for poses with the learned potential PET-MAD-S 1.6.0 and D3 (86 atoms): 918 s on 16 vCPUs (AMD EPYC).", "r²SCAN+rVV10 first steps from several poses in the DFT code, 4 runs (86 atoms): 552 to 2,445 s each on 8 vCPUs (AMD EPYC, Intel Xeon).", "r²SCAN+rVV10 relaxation, 3 runs (86 atoms): 85 to 716 s each on 8 vCPUs (AMD EPYC, Intel Xeon).", "r²SCAN+rVV10 forces at displaced structures, for vibrations, in the DFT code (86 atoms): 4,177 s on 8 vCPUs (Intel Xeon).", "r²SCAN+rVV10 single point, 3 runs (86 atoms): 220 to 973 s each on 8 vCPUs (AMD EPYC, Intel Xeon).", "rev-vdW-DF2 relaxation, 2 runs (86 atoms): 222 to 292 s each on 8 vCPUs (AMD EPYC, Intel Xeon).", "rev-vdW-DF2 single point, 2 runs (86 atoms): 73 to 110 s each on 8 vCPUs (AMD EPYC, Intel Xeon).", "vdW-DF2 relaxation, 2 runs (86 atoms): 262 to 743 s each on 8 vCPUs (AMD EPYC).", "vdW-DF2 single point, 2 runs (86 atoms): 183 to 241 s each on 8 vCPUs (Intel Xeon)."]}